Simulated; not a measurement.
{"formula": "Ca3Rh2Ge2", "space_group": "Pbcm", "property": "relaxed structure and formation energy", "method": {"name": "r²SCAN", "program": "dft", "known_error": "On alloys and other crystals with few anions or none in our tests, it missed measured formation enthalpies by 0.05 eV per atom and volumes by 1.5% on average. Its competing phases and elements may have used any of our builds. Put on one zero, their energies agreed within 0.13 meV per atom in nine of ten, but about one magnetic run in fifty ended in another state."}, "notes": ["A learned potential took the relaxation's first steps, and DFT finished it. No distortion of lower symmetry was looked for, except any that an order of spins or orbitals brings, so the crystal may be unstable against one.", "The hull is built from a list of measured and predicted phases of these elements, in the same method. Most of those were relaxed by a learned potential and then loosely by DFT, which in a few left the potential's cell as it was.", "In our tests the cohesive energies of 22 transition metals missed by 0.4 eV per atom on average, and a compound carries its elements' errors in proportion.", "The states at the Fermi level are averaged over about 0.1 eV.", "A label such as Ca1 counts that element's sites, in the structure's order.", "The formation energy is relative to fcc Ca, fcc Rh and diamond Ge.", "Our list of phases has no other structure of this formula, so none was compared."], "structure": {"cell": {"a": 5.727, "b": 7.763, "c": 13.516}, "sites": [["Ca", "4d", 0.1336, 0.2362, 0.25], ["Ca", "8e", 0.3605, 0.6071, 0.599], ["Rh", "8e", 0.1367, 0.5278, 0.0905], ["Ge", "4c", 0.1047, 0.25, 0], ["Ge", "4d", 0.3484, 0.5855, 0.25]], "relaxed_in": "r²SCAN", "before_relaxation": {"source": "a calculated one from the Alexandria database", "space_group": "Pbcm", "cell": {"a": 5.759, "b": 7.783, "c": 13.632}, "sites": [["Ca", "4d", 0.1325, 0.2378, 0.25], ["Ca", "8e", 0.3601, 0.6068, 0.5992], ["Rh", "8e", 0.1357, 0.5289, 0.0911], ["Ge", "4c", 0.1102, 0.25, 0], ["Ge", "4d", 0.3515, 0.5875, 0.25]]}}, "values": {"formation_energy_eV_per_atom": -0.805, "energy_above_hull_meV_per_atom": 0, "cohesive_energy_eV_per_atom": 4.36, "band_gap_eV": 0.0, "states_at_fermi_level_per_eV_per_atom": 0.35, "unenhanced_sommerfeld_coefficient_mJ_per_K2_per_mol_of_atoms": 0.82, "density_g_per_cm3": 5.21, "volume_Å3_per_atom": 21.46, "magnetic_order": "none", "dimensions_of_bonding": 3, "is_polar": false, "nearest_neighbours_Å": {"Rh–Ge": 2.49, "Ca–Rh": 2.93, "Ca–Ge": 2.98}, "neighbours": {"Ca1": "5 Ge at 2.98 to 3.38 Å, 4 Rh (2 at 3.11 and 2 at 3.13 Å) and 6 Ca (2 at 3.60, 2 at 3.69 and 2 at 3.75 Å)", "Ca2": "4 Rh at 2.93 to 3.11 Å, 5 Ge at 3.03 to 3.52 Å and 5 Ca at 3.48 to 3.75 Å", "Rh": "3 Ge (1 at 2.49, 1 at 2.51 and 1 at 2.53 Å), 6 Ca at 2.93 to 3.13 Å and 1 Rh at 2.94 Å", "Ge1": "4 Rh (2 at 2.49 and 2 at 2.53 Å) and 8 Ca at 3.18 to 3.52 Å [distorted icosahedron]", "Ge2": "2 Rh at 2.51 Å (118° apart) and 7 Ca at 2.98 to 3.19 Å"}, "lowest_mixture_of_other_formulas": [{"formula": "Ca4Rh4Ge3", "space_group": "C2/c", "share_of_atoms": 0.786, "formation_energy_eV_per_atom": -0.786, "structure_is_by_analogy": true}, {"formula": "Ca2Ge", "space_group": "Pnma", "share_of_atoms": 0.214, "formation_energy_eV_per_atom": -0.723, "structure_is_from": "the Materials Project"}], "energy_above_that_mixture_meV_per_atom": -32}, "notes_on_the_results": {"notes": ["The relaxed crystal is itself among the listed phases, one from Alexandria.", "No lower state came from starting with parallel or opposed spins."]}, "run_times": {"relaxation_and_ground_state": ["The learned potential PET-MAD, first guess at the structure, which DFT may not use (28 atoms): 10 s on 4 vCPUs (AMD EPYC).", "r²SCAN single point (28 atoms, 16 k-points, spin-polarised): 71 s on 4 vCPUs (Intel Xeon).", "r²SCAN single point, 10 runs: from 6 s (28 atoms, 64 k-points, light settings) to 81 s (28 atoms, 60 k-points, spin-polarised, light settings) on 16 vCPUs, summing to 5.8 min.", "r²SCAN relaxation (28 atoms, 105 k-points, 5 steps): 19 s on 16 vCPUs (AMD EPYC).", "r²SCAN single point with band energies (28 atoms, 105 k-points, bands at 88 k-points): 86 s on 16 vCPUs (Intel Xeon).", "Together these used 2.1 vCPU-hours."]}}